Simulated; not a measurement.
{"formula": "GaSe2", "space_group": "P1", "property": "point defect", "of": {"defect": "Br on Se's site", "site": ["Se", "1a", 0.4973, 0.8919, 0.2387]}, "method": {"name": "HSE06 supercell at one k-point, with the atoms held where r²SCAN+rVV10 left them after a search in PBEsol, and corrected for its size", "program": "VASP 6.6.1, with our DFT code for the band gap and the permittivities, and pydefect 0.10.1 for the correction"}, "notes": ["Charges from +1 to −1 were calculated, in a supercell of 48 atoms whose images lie 10.6 Å apart. There, at one mean-value k-point, away from Γ, VASP relaxed 14 defect structures with PBEsol, and then, with r²SCAN+rVV10, the best at each charge that the defect held. A relaxation stops, often at its first step in the second functional, once it is predicted to gain under 4 meV more in the first or 8 meV in the second, and that gain is counted. One that runs out of steps may have up to 50 meV left. The size correction (after Kumagai and Oba) uses a static permittivity of 8.3 to 17.6 by axis. Of three sites it is on the one that is lowest at a charge of +1, by 0.24 and 0.38 eV in PBEsol. Its other charges were started only there, and on another site its levels may differ. Of the four sites that Se has, only three were calculated.", "Only the nearest neighbours are listed, so longer bonds may be left out."], "caution": "The crystal's structure or ground state is in some doubt; see the notes after the results.", "structure": {"cell": {"a": 3.849, "b": 6.041, "c": 6.901, "alpha": 69.54, "beta": 87.06, "gamma": 81.91}, "sites": [["Ga", "1a", 0, 0, 0], ["Ga", "1a", 0.324, 0.582, 0.739], ["Se", "1a", 0.1234, 0.9949, 0.6667], ["Se", "1a", 0.4014, 0.4863, 0.4292], ["Se", "1a", 0.4973, 0.8919, 0.2387], ["Se", "1a", 0.8427, 0.4184, 0.9709]], "relaxed_in": "r²SCAN+rVV10", "starting_structure": "a calculated one from the Alexandria database"}, "values": {"host_band_gap_eV": 1.6, "stable_charges": [1, -1], "transition_levels": [{"charges": "+1/-1", "above_valence_band_eV": 1.01, "below_conduction_band_eV": 0.59}]}, "ground_state": {"method": "r²SCAN+rVV10", "program": "our DFT code", "energy_above_hull_meV_per_atom": 82, "magnetic_order": "none"}, "notes_on_the_results": {"notes": ["VASP then ran HSE06 on three of the defect's structures and on the perfect cell, with the atoms held. Those are the states that were stable in r²SCAN or might become so, and the hybrid hasn't tested any other charge. The valence-band top is the perfect cell's highest level, moved by r²SCAN's step from its k-point to the true top, and the gap of 1.6 eV is HSE06's by our DFT code.", "As the Fermi level rises through the gap, the defect's charge goes from +1 to −1. (+1/−1) lies 1.01 eV above the valence-band top and 0.59 eV below the conduction-band bottom. It takes more than one electron at once (negative U), and there the charge 0 lies 0.28 eV higher.", "Counting from the valence-band top, the study from r²SCAN+rVV10's energies, in the same gap, has (+1/−1) at 0.93 eV.", "At a charge of +1, it has 2 Ga at 2.50 to 2.53 Å, where Se had 1 Se at 2.41 Å and 2 Ga at 2.45 to 2.48 Å (of which 1 Se is now 3.18 Å away), and lies 0.3 Å off the site, and one Se atom has moved 0.9 Å away from the defect's site. At a charge of −1, it has 2 Ga at 2.45 to 2.54 Å, where Se had 1 Se at 2.41 Å and 2 Ga at 2.45 to 2.48 Å (of which 1 Se is now 3.38 Å away), and lies 0.8 Å off the site, and one Ga atom has moved 1.3 Å off its site.", "The remaining notes are on the crystal's structure and ground state.", "At its size, the gap in r²SCAN+rVV10 is typically 20 to 40% too narrow, by our tests, and can be under half the real one."], "on_the_method": {"known_error": "Twenty donors' levels were 0.13 eV from measured ones on average, but the eight deeper than 0.1 eV were 0.3 off and the worst 1.2."}}, "run_times": {"this_property": ["Our DFT code, r²SCAN single point, 2 runs (6 atoms): 13 s (72 k-points) and 30 s (280 k-points) on 4 vCPUs (AMD EPYC).", "Our DFT code, r²SCAN single point with band energies, 3 runs (6 atoms, 72 k-points): from 17 s (bands at 75 k-points) to 27 s (bands at 216 k-points) on 4 vCPUs (AMD EPYC), summing to 66 s.", "Our DFT code, HSE06 single point with band energies (6 atoms, 112 k-points, bands at 4 k-points): 2.2 min on 16 vCPUs (AMD EPYC).", "Our DFT code, r²SCAN single point with band energies (6 atoms, 144 k-points, bands at 4 k-points): 24 s on 4 vCPUs (Intel Xeon).", "Our DFT code, r²SCAN DFPT Γ-point phonons, permittivity and Born charges with their ground state (6 atoms, 160 k-points, 576-point k-mesh for the density and further k-points of its own for the field's response): 1.9 min on 16 vCPUs (AMD EPYC).", "pydefect, finite-size charge corrections, 15 runs: 2 to 3 s each on 4 vCPUs (AMD EPYC), summing to 32 s.", "Its runs, timed or not, include those on the perfect crystal, and the semilocal search for the defect's structures."]}}